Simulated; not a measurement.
{"formula": "YbPO4", "space_group": "I4_1/amd", "property": "orbital make-up of the electronic states", "method": {"name": "r²SCAN, with Löwdin's projections of the states", "program": "our DFT code", "known_error": "In our tests on 61 crystals, our DFT code and VASP agreed within 0.05 eV on a centre and 1 point on a share nine times in ten, but another choice of orbitals often changes a share by 10 to 60% of itself, and typically moves a centre by 0.1 eV, or by 0.3 for an early metal's d and 0.7 for a metal's p."}, "notes": ["Our DFT code projects the states on free atoms' orbitals, made orthogonal by Löwdin's method, and our own script averages over energy, so counts and shares are approximate.", "A shell's centre is the mean energy of the middle 80% of its filled states, over all its element's atoms, and its marks are the means around their 10% and 90% points. Its count includes its share of the bonds, so a formally empty shell has one too.", "What a shell has below the lowest energy that is counted, as in the 2s bands of N, O and F, is left out, so its count can be short.", "Energies are from the valence-band top, and states are counted down to −12 eV. A shell may have gaps between its marks, so its centre is a mean and needn't be a level. Weight in a distant band can pull a mark far out, and the centre too.", "The shares of the highest filled and the lowest empty state are means over any states that are degenerate with them. Those within 0.3 eV can differ, since a flatter band nearby can outweigh that state.", "The rest of the states lies in shells that aren't named, such as most elements' outer s, or in no orbital, as between the atoms. Most metals' empty p shells aren't projected on, so their neighbours' counts and shares take in part of that weight.", "The d shell of Yb is wide enough to take in part of the neighbours' states, so its weight in the filled states can be too high.", "These states are calculated without spin–orbit coupling, which would split Yb 4f.", "The remaining notes are on the crystal's structure and ground state.", "r²SCAN binds trivalent Yb too weakly, by about 0.6 eV for each Yb atom beyond its usual error, and divalent YbCl₂ by 0.4, in our tests against measurement. It also puts Yb's filled 4f levels too high, which narrows the gap of a compound of divalent Yb or closes it.", "Beside the open 4f shell of trivalent Ce, Eu or Yb, the gap in r²SCAN usually opens at the 4f levels, and was 4 to 8 times too narrow in our tests on five oxides.", "r²SCAN can choose the wrong magnetic order, or give one to a crystal that really has none."], "caution": "The crystal's structure or ground state is in some doubt; see the notes after the results.", "values": {"filled_shells": {"Yb 5d": {"electrons_per_atom": 1.2, "centre_eV": -3.7, "lower_mark_eV": -6.6, "upper_mark_eV": -1.3}, "Yb 4f": {"electrons_per_atom": 13.0, "centre_eV": -1.35, "lower_mark_eV": -2.4, "upper_mark_eV": -0.3}, "P 3p": {"electrons_per_atom": 1.0, "centre_eV": -5.29, "lower_mark_eV": -5.9, "upper_mark_eV": -3.3}, "O 2p": {"electrons_per_atom": 5.0, "centre_eV": -2.85, "lower_mark_eV": -6.1, "upper_mark_eV": -0.6}}, "shares_within_0.3_eV_of_the_valence_band_top_percent": {"Yb 4f": 64, "O 2p": 34, "Yb 5d": 1, "the rest": 1}, "shares_within_0.3_eV_of_the_conduction_band_bottom_percent": {"Yb 4f": 95, "O 2p": 4, "the rest": 1}, "shares_of_the_highest_filled_state_percent": {"Yb 4f": 49, "O 2p": 49, "the rest": 1}, "shares_of_the_lowest_empty_state_percent": {"Yb 4f": 97, "O 2p": 1, "the rest": 1}, "other_spins_edge_below_the_valence_band_top_eV": 0.17, "other_spins_edge_above_the_conduction_band_bottom_eV": 5.84, "top_and_bottom_have_opposite_spins": false}, "structure": {"origin_choice": 2, "cell": {"a": 6.826, "c": 5.966}, "sites": [["Yb", "4a", 0, 0.75, 0.125], ["P", "4b", 0, 0.25, 0.375], ["O", "16h", 0, 0.0741, 0.2134]], "relaxed_in": "r²SCAN", "starting_structure": "a measured one from the Crystallography Open Database"}, "ground_state": {"method": "r²SCAN", "program": "our DFT code", "energy_above_hull_meV_per_atom": 0, "magnetic_order": "ferromagnetic", "kind_of_order_is_decided_in_this_method": false}, "notes_on_the_results": {"notes": ["The remaining notes are on the crystal's structure and ground state.", "The magnetic order is undecided, since the lowest states are too close to rank with confidence.", "The gap depends on the order: in r²SCAN and on the same k-points, another state, with opposed spins and no net moment, has a gap that is 0.07 eV wider."]}, "run_times": {"this_property": ["Our DFT code, r²SCAN single point with density of states (48 atoms, 4×4×4 k-mesh, 8×8×8 k-mesh for the density of states, spin-polarised): 24 min on 32 vCPUs (Intel Xeon)."]}}